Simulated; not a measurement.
{"formula": "Mg3HgSe4", "space_group": "Pmn2_1", "property": "doping limits", "method": {"name": "r²SCAN+rVV10 supercells of the charged native defects, at one k-point, corrected for their size, and set against HSE06's band edges", "program": "VASP 6.6.1, with our DFT code for the band edges and the permittivity, and pydefect 0.10.1 for the correction", "known_error": "Where two crystals' limits differed by 0.75 eV or more, the one with the lower value had reached the higher measured carrier density in 26 of 26 p-type pairs, mostly against three oxides, and 36 of 47 n-type ones, and in wide gaps the limits can be too hopeful by 0.7 eV or more."}, "notes": ["The limits are from vacancies of Mg, Hg and Se; interstitial Mg, Hg and Se; the antisites Se on Mg, Se on Hg, Mg on Se and Hg on Se. Net charges are in brackets, with any spin. With its electrons paired, each is taken at its usual charges, or, if it has none, at growing charges of both signs, up to one that is too great for it, and beyond 4 only as far as its ions' full charges lead. Unpaired electrons are tried where one of those states has a level for them. A listed state needn't be the defect's stable one anywhere in the gap, and at a high charge may include carriers that the host traps beside it. The supercell has 48 atoms, and its images lie 10.1 Å apart. There, at one mean-value k-point, away from Γ, VASP relaxed 98 defect structures with PBEsol, and then, with r²SCAN+rVV10, each defect's best at each charge that it held. A relaxation stops, often at its first step in the second functional, once it is predicted to gain under 4 meV more in the first or 8 meV in the second, and that gain is counted. One that runs out of steps may have up to 50 meV left. The size correction (after Kumagai and Oba) uses a static permittivity of 8.5 to 9.2 by axis.", "A limit is the Fermi level at which the first of these native defects costs nothing, and says nothing of whether a dopant dissolves or is shallow.", "The remaining notes are on the crystal's structure and ground state.", "The gap in r²SCAN+rVV10 is typically 20 to 30% too narrow, by our tests."], "caution": "Some of these results are doubtful; see the notes after them.", "structure": {"cell": {"a": 8.466, "b": 7.33, "c": 6.896}, "sites": [["Mg", "2a", 0, 0.1674, 0], ["Mg", "4b", 0.2496, 0.3337, 0.4996], ["Hg", "2a", 0, 0.833, 0.5028], ["Se", "2a", 0, 0.1767, 0.372], ["Se", "2a", 0, 0.8342, 0.8905], ["Se", "4b", 0.2425, 0.3378, 0.8718]], "relaxed_in": "r²SCAN+rVV10", "starting_structure": "a calculated one from the Alexandria database"}, "values": {"host_band_gap_eV": 2.57, "p_type_limit_above_valence_band_eV": 0.24, "n_type_limit_below_conduction_band_eV": 0.07, "growth_for_these_limits": "the best for each doping"}, "ground_state": {"method": "r²SCAN+rVV10", "program": "our DFT code", "energy_above_hull_meV_per_atom": 30, "magnetic_order": "none"}, "notes_on_the_results": {"notes": ["Aligned by the mean electrostatic potential, HSE06's valence-band top lies 0.31 eV below r²SCAN+rVV10's, and its conduction-band bottom 0.17 eV above r²SCAN+rVV10's, whose gap is 2.09 eV with the supercell's settings. These values leave out spin–orbit coupling, which narrows the ground state's gap by 0.10 eV. The chemical potentials are bounded by the crystal's competing phases, calculated in our DFT code with r²SCAN+rVV10 at 0 K. Any lower form of its own formula is ignored. These energies put the crystal 30 meV per atom above its competing phases of other formulas, which is within the functional's error, so it is taken as level with them, which narrows the chemical potentials' range or fixes them.", "p-type limit: 0.24 eV, counted from the valence-band top into the gap. With the Fermi level there, interstitial Mg (2+) costs nothing. This is with chemical potentials, counted from the elements at 0 K, of −2.88 eV for Mg, −0.44 eV for Hg and −0.07 eV for Se, in equilibrium with solid HgSe from the Materials Project, solid MgSe from the Materials Project and solid MgSe₂ from the Materials Project.", "In that growth, with the Fermi level at the valence-band top, the formation energies, in the order in which the donors would pin it, are −0.47 eV for interstitial Mg (2+), −0.17 eV for interstitial Hg (2+), 0.05 eV for Se on Mg (2+), 0.24 eV for the Se vacancy (2+), 0.30 eV for Hg on Se (2+), 0.62 eV for Mg on Se (4+), 0.67 eV for Hg on Se (4+), 0.51 eV for Se on Hg (2+), 0.89 eV for Hg on Se (3+, spin 1/2), 1.73 eV for Mg on Se (3+, spin 1/2), 0.70 eV for Se on Mg (+, spin 1/2), 0.86 eV for Se on Hg (+, spin 1/2), 1.76 eV for Mg on Se (2+), 0.92 eV for interstitial Hg (+, spin 1/2), 1.62 eV for interstitial Mg (+, spin 1/2) and 2.47 eV for the Se vacancy (+, spin 1/2). Where a defect costs more at a greater charge, by these energies it never takes that charge with the Fermi level in the gap. Interstitial Mg (2+) has 6 Se at 2.68 to 2.99 Å and 3 Mg at 3.02 to 3.06 Å.", "n-type limit: 0.07 eV, counted from the conduction-band bottom into the gap. With the Fermi level there, the Mg vacancy (2−) costs nothing. The mean of this limit and that from DD-RSH-CAM's edge is too near zero to tell whether n-type doping is hindered. This is with chemical potentials, counted from the elements at 0 K, of −2.44 eV for Mg, 0.00 eV for Hg and −0.51 eV for Se, in equilibrium with elemental Hg, solid HgSe from the Materials Project and solid MgSe from the Materials Project.", "In that growth, with the Fermi level at the conduction-band bottom, the formation energies, in the order in which the acceptors would pin it, are −0.14 eV for the Mg vacancy (2−), 0.04 eV for the Hg vacancy (2−), 1.09 eV for Se on Mg (2−), 1.56 eV for interstitial Se (2−), 1.29 eV for the Mg vacancy (−, spin 1/2), 2.87 eV for Hg on Se (2−), 1.46 eV for the Hg vacancy (−, spin 1/2), 3.68 eV for the Se vacancy (2−), 1.99 eV for Se on Mg (−, spin 1/2), 2.11 eV for interstitial Se (−, spin 1/2), 4.92 eV for Mg on Se (2−), 3.18 eV for Hg on Se (−, spin 1/2) and 4.58 eV for Mg on Se (−, spin 1/2). Where a defect costs more at a greater charge, by these energies it never takes that charge with the Fermi level in the gap. For a lower form of the Se vacancy (2−), Se on Mg (4−), Mg on Se (4−), a lower form of Hg on Se (2−) and Hg on Se (4−) there is only a rough estimate from PBEsol, by which each would pin the Fermi level later. Around the Mg vacancy (2−), its 4 nearest Se (at first 2.56 Å away) move about 0.15 Å inwards.", "HSE06 often falls short in a gap this wide. DD-RSH-CAM, a hybrid whose exact exchange follows the crystal's screening in r²SCAN, puts the band edges 3.3 eV apart, by our DFT code and without spin–orbit coupling. With its edges in place of HSE06's, the same defects would give a p-type limit of 0.61 eV and an n-type limit of 0.41 eV. In our tests on four oxides and nitrides, published n-type limits lay within about 0.2 eV of DD-RSH-CAM's, and three p-type ones between the two hybrids'.", "Se on Mg (4+), Se on Mg (3+), Se on Hg (4+) and Se on Hg (3+) are left out, since each doesn't hold that charge here, and takes electrons from the valence band or from distant atoms. The Se vacancy (−) is left out, since it doesn't hold that charge here, and gives electrons to the conduction band or to distant atoms. Whether a defect holds a charge was tested only in PBEsol or r²SCAN, so a state that is left out might be held with the Fermi level between r²SCAN's band edge and HSE06's. Both limits lie beyond r²SCAN's own band edges, so such a state could pin the Fermi level sooner. A hole or an electron in a wide orbital that is made of a band's own states is taken to move with that band's edge from r²SCAN to HSE06. The formation energies above include that change, which is 0.34 eV for the Se vacancy (2−)."]}, "run_times": {"this_property": ["Our DFT code, r²SCAN single point, 2 runs (16 atoms): 12 s (24 k-points) and 42 s (96 k-points) on 4 vCPUs (AMD EPYC).", "Our DFT code, r²SCAN single point with band energies (16 atoms, 24 k-points, bands at 54 k-points): 20 s on 16 vCPUs (AMD EPYC).", "Our DFT code, r²SCAN single point with band energies, 2 runs (16 atoms): 24 s (24 k-points, bands at 9 k-points) and 34 s (54 k-points, bands at 4 k-points) on 4 vCPUs (AMD EPYC).", "Our DFT code, HSE06 single point with band energies (16 atoms, 36 k-points, bands at 1 k-point): 3.1 min on 16 vCPUs (AMD EPYC).", "Our DFT code, r²SCAN DFPT Γ-point phonons, permittivity and Born charges with their ground state (16 atoms, 36 k-points, further k-points of its own for the field's response): 2.1 min on 16 vCPUs (AMD EPYC).", "pydefect, finite-size charge corrections, 127 runs: 2 to 4 s each on 4 vCPUs (AMD EPYC), summing to 5.7 min.", "Our DFT code, r²SCAN DFPT permittivity and Born charges with their ground state (16 atoms, 36 k-points, further k-points of its own for the field's response): 64 s on 16 vCPUs (AMD EPYC).", "Our DFT code, RPA@r²SCAN dielectric matrix at one q-point with its ground state (16 atoms, 2 k-points, 1,785 empty bands, 150 eV screening cutoff): 73 s on 16 vCPUs (AMD EPYC).", "Our DFT code, DD-RSH-CAM single point (16 atoms, 36 k-points): 5.3 min on 16 vCPUs (AMD EPYC).", "Our DFT code, DD-RSH-CAM's screened stand-in single point with band energies (16 atoms, 36 k-points, bands at 1 k-point): 6.3 min on 16 vCPUs (AMD EPYC).", "Its runs, timed or not, include those on the perfect crystal, and any on an element, but not those behind its hull of competing phases."]}}